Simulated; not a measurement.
{"formula": "Rh2CuSn", "space_group": "Fm-3m", "property": "relaxed structure and ground state", "method": {"name": "r²SCAN+D4", "program": "dft", "in_general": "The crystal is relaxed with density functional theory in a plane-wave PAW code, using r²SCAN+D4, with spin. That is r²SCAN, a meta-GGA functional, with the D4 correction for dispersion forces. DFT starts from a learned potential's guess (PET-MAD or PET-OMat) where that lies near the starting structure, and from the starting structure too where the guess goes far. A few collinear magnetic orders are tried wherever a moment survives, and the relaxation keeps the starting symmetry unless such an order lowers it. All this is at 0 K, for perfectly ordered crystals, without zero-point energy, spin–orbit coupling or a Hubbard U. D4 adds an attraction between pairs of atoms, whose strength goes by their elements, their numbers of neighbours and their estimated charges, and a term for triples. For many elements the pairs' strength can change abruptly with the number of neighbours, which put steps of up to 40 meV per atom in the energies of their measured crystals as we scaled the cells. Such steps turned up with Be, Na, Mg, K, Ca, Cr, Mn, Fe, Co, Ni, Rb, Sr, Tc, Ru, Pd, In, Sn, Cs, Ba, Eu, Re, Os, Tl and Pb, though seldom with some of them. Smaller ones, of up to about 7 meV per atom, also turned up with some of the other elements, most often Mo and W.", "caveats": ["Grey tin, the reference for Sn, really lies about 0.02 eV per atom below white tin, the metal (Mehl et al., arXiv:2010.07168), and r²SCAN makes that 0.13. So a metal's formation energy can be about 0.1 eV too high for each Sn atom, as our fit to measured intermetallics also finds, with a wide scatter. That changes its energy above competing phases only as far as elemental Sn is one of those competing phases."]}, "notes": ["Grey tin, the reference for Sn, really lies about 0.02 eV per atom below white tin, the metal (Mehl et al., arXiv:2010.07168), and r²SCAN makes that 0.13. So a metal's formation energy can be about 0.1 eV too high for each Sn atom, as our fit to measured intermetallics also finds, with a wide scatter. That changes its energy above competing phases only as far as elemental Sn is one of those competing phases.", "The dispersion term of r²SCAN+D4 can change abruptly with an atom's number of neighbours. As we scaled measured crystals' cells, this put steps of up to 7 meV per atom in the energies of some with Sn. We didn't check this crystal or its elements' references for such a step. One could make its cell and energy wrong."], "values": {"volume_Å3_per_atom": 14.41, "density_g_per_cm3": 11.18, "formation_energy_eV_per_atom": -0.381, "band_gap_eV": 0.0, "magnetic_order": "none"}, "structure": {"cell": {"a": 6.132}, "sites": [["Rh", "8c", 0.25, 0.25, 0.25], ["Cu", "4a", 0, 0, 0], ["Sn", "4b", 0.5, 0.5, 0.5]], "relaxed_in": "r²SCAN+D4", "starting_structure": "a measured one from the Crystallography Open Database", "before_relaxation": {"space_group": "Fm-3m", "cell": {"a": 6.146}, "sites": [["Rh", "8c", 0.25, 0.25, 0.25], ["Cu", "4a", 0, 0, 0], ["Sn", "4b", 0.5, 0.5, 0.5]]}}, "measured": ["Measured at an unlisted temperature: a = 6.146 Å (Suits, Solid State Communications 18, 423, 1976; COD 1525353). The relaxed volume is 0.7% smaller."], "notes_on_the_results": {"notes": ["Relaxed Rh₂CuSn: space group Fm-3m, 4 atoms in the primitive cell, 14.41 Å³ per atom, 11.18 g/cm³", "Neighbours: Rh has 4 Sn at 2.66 Å, 4 Cu at 2.66 Å and 6 Rh at 3.07 Å. Cu has 8 Rh at 2.66 Å and 6 Sn at 3.07 Å. Sn has 8 Rh at 2.66 Å and 6 Cu at 3.07 Å.", "Formation energy: −0.381 eV per atom, from fcc Rh (space group Fm-3m), fcc Cu (space group Fm-3m) and grey Sn (space group Fd-3m).", "Magnetism: no moments. No lower state came from starting with parallel spins.", "Band gap (r²SCAN+D4): none, so it is a metal. The density of states at the Fermi level, averaged over about 0.1 eV, is 0.39 per eV per atom."]}, "run_times": {"this_calculation": ["r²SCAN+D4 single point, 4 runs (4 atoms): from 4 s (6×6×6 k-mesh, spin-polarised) to 6 s (8×8×8 k-mesh, spin-polarised, light settings) on 4 vCPUs (Intel Xeon), summing to 20 s.", "r²SCAN+D4 relaxation, 2 runs (4 atoms): 6 s (9×9×9 k-mesh, 5 steps) and 13 s (15×15×15 k-mesh, 4 steps) on 4 vCPUs (Intel Xeon).", "r²SCAN+D4 single point with band energies (4 atoms, 9×9×9 k-mesh, bands at 132 k-points): 7 s on 4 vCPUs (Intel Xeon).", "Together these used 3.1 vCPU-minutes."]}}